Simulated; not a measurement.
{"formula": "Ru0.25Ni0.75Si", "space_group": "P2_13", "property": "random alloy", "of": {"alloy": "Ru1-xNixSi", "x": 0.75}, "method": {"name": "r²SCAN on a special quasirandom cell of 64 atoms, at 0 K and without the entropy of mixing", "program": "The DFT code, and icet 4.0 for the arrangement", "known_error": "We have no test on such alloys, and in our tests on six alloys of two metals, the mixing energy missed the measured or fitted one by 17 meV per atom on average, and by 48 in Cu–Au."}, "notes": ["Neither end member was found to have moments, and the cell was calculated without spin.", "The distances are means over each shared site's 13 nearest atoms.", "The formation energy is relative to ferromagnetic fcc Ni, hcp Ru and diamond Si.", "Our list of phases has no other structure of this formula, so none was compared."], "caution": "Some of these results are doubtful; see the notes after them.", "structure": {"cell": {"a": 4.521}, "sites": [[{"Ru": 0.25, "Ni": 0.75}, "4a", 0.1023, 0.1023, 0.1023], ["Si", "4a", 0.4044, 0.4044, 0.4044]], "relaxed_in": "r²SCAN", "starting_structure": "one between the relaxed RuSi and NiSi, both begun in the structure of RuSi, which is a calculated one from the Materials Project"}, "values": {"mixing_energy_meV_per_atom": -44.9, "interaction_parameter_eV_per_shared_site": -0.479, "formation_energy_eV_per_atom": -0.485, "density_g_per_cm3": 7.0, "volume_Å3_per_atom": 11.55, "volume_above_vegards_law_percent": -0.2, "mean_nearest_neighbour_distances_Å": {"Ru–Ru": 2.88, "Ru–Ni": 2.81, "Ru–Si": 2.45, "Ni–Ni": 2.76, "Ni–Si": 2.41}}, "ground_state": {"method": "r²SCAN", "program": "dft", "energy_above_hull_meV_per_atom": 48}, "notes_on_the_results": {"notes": ["The cell has no gap in r²SCAN, so HSE06 wasn't run.", "Among measured and predicted phases the hull is of NiSi (Pnma) and NiRuSi2 (P2_1), and lies 93 meV per atom below the end members in this structure, from which the mixing energy is taken.", "The mixing energy takes the end members on the cell's own k-points, and would be −45.0 meV per atom with them on their usual meshes. In our tests on small cells of metals, the k-points left errors of up to 4 meV per atom in the mixing energy.", "The structure is the supercell's average, in RuSi's symmetry, and the atoms lie up to 0.13 Å from its sites. A learned potential took the relaxation's first steps, and DFT finished it."]}, "run_times": {"this_property": ["r²SCAN single point, 10 runs (8 atoms): from 2 s (108 k-points, light settings) to 29 s (432 k-points, spin-polarised, light settings) on 4 vCPUs (AMD EPYC), summing to 1.8 min.", "r²SCAN single point, 3 runs: from 25 s (8 atoms, 1,200 k-points) to 17 min (64 atoms, 150 k-points) on 16 vCPUs (AMD EPYC), summing to 18 min.", "r²SCAN relaxation, 3 runs (8 atoms): from 12 s (250 k-points, 4 steps) to 37 s (432 k-points, 5 steps) on 4 vCPUs (AMD EPYC), summing to 73 s.", "r²SCAN relaxation (64 atoms, 4×4×4 k-mesh, 6 steps): 33 min on 16 vCPUs (AMD EPYC).", "r²SCAN single point with band energies, 3 runs (8 atoms): from 7 s (250 k-points, bands at 42 k-points) to 29 s (500 k-points, bands at 162 k-points) on 4 vCPUs (AMD EPYC), summing to 45 s.", "The learned potential PET-OMat, first guess at the structure, which DFT may not use (8 atoms): 11 s on 4 vCPUs (AMD EPYC).", "The learned potential PET-MAD, relaxations of the shaken end members, with the choice of their supercell (64 atoms): 66 s on 4 vCPUs (AMD EPYC).", "icet and the learned potential PET-MAD, search for a special quasirandom structure, and its relaxation to start DFT from (64 atoms): 47 s on 4 vCPUs (AMD EPYC).", "Together these used 14 vCPU-hours.", "Its runs, timed or not, include those on its pure end members."]}}